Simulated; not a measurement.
{"formula": "Hg3Se2S", "space_group": "Cc", "property": "orbital make-up of the electronic states", "method": {"name": "r²SCAN+rVV10, with Löwdin's projections of the states", "program": "our DFT code", "known_error": "In our tests on 61 crystals, our DFT code and VASP agreed within 0.05 eV on a centre and 1 point on a share nine times in ten, but another choice of orbitals often changes a share by 10 to 60% of itself, and typically moves a centre by 0.1 eV, or by 0.3 for an early metal's d and 0.7 for a metal's p."}, "notes": ["Our DFT code projects the states on free atoms' orbitals, made orthogonal by Löwdin's method, and our own script averages over energy, so counts and shares are approximate.", "A shell's centre is the mean energy of the middle 80% of its filled states, over all its element's atoms, and its marks are the means around their 10% and 90% points. Its count includes its share of the bonds, so a formally empty shell has one too.", "Energies are from the Fermi level, and states are counted down to −17 eV. A shell may have gaps between its marks, so its centre is a mean and needn't be a level. Weight in a distant band can pull a mark far out, and the centre too.", "Densities of states are of both spins, and are converged to about 5%, except beside narrow peaks and in dips. Those at the Fermi level are averaged over about 0.1 eV, so beside a steep edge they take in its tail.", "The rest of the states lies in shells that aren't named, such as most elements' outer s, or in no orbital, as between the atoms. Most metals' empty p shells aren't projected on, so their neighbours' counts and shares take in part of that weight.", "These states are calculated without spin–orbit coupling, which would split Hg 5d and Se 4p."], "caution": "The crystal's structure or ground state is in some doubt; see the notes after the results.", "structure": {"cell": {"a": 7.42, "b": 12.857, "c": 7.419, "beta": 109.44}, "sites": [["Hg", "4a", 0, 0.0778, 0], ["Hg", "4a", 0.0017, 0.2431, 0.5148], ["Hg", "4a", 0.0131, 0.4165, 0.0179], ["Se", "4a", 0.3795, 0.0848, 0.1369], ["Se", "4a", 0.3805, 0.2529, 0.6354], ["S", "4a", 0.3791, 0.4192, 0.1351]], "relaxed_in": "r²SCAN+rVV10", "starting_structure": "a calculated one from the Alexandria database"}, "values": {"filled_shells": {"Hg 5d": {"electrons_per_atom": 10.0, "centre_eV": -6.66, "lower_mark_eV": -7.1, "upper_mark_eV": -5.2}, "Se 4p": {"electrons_per_atom": 5.0, "centre_eV": -2.58, "lower_mark_eV": -6.4, "upper_mark_eV": -0.8}, "S 3p": {"electrons_per_atom": 5.0, "centre_eV": -3.01, "lower_mark_eV": -6.9, "upper_mark_eV": -1.0}}, "states_at_the_fermi_level_per_eV_per_atom": 0.006, "mean_states_per_eV_per_atom_in_ranges_from_the_fermi_level": {"−1.5 to 0 eV": 0.56, "−0.3 to 0 eV": 0.12, "0 to 0.3 eV": 0.002, "0 to 1.5 eV": 0.033}, "shares_at_the_fermi_level_percent": {"Se 4p": 61, "S 3p": 24, "Hg 5d": 13, "the rest": 2}, "states_at_the_fermi_level_per_eV_per_atom_of_its_element": {"Hg 5d": 0.002, "Se 4p": 0.011, "S 3p": 0.009}}, "ground_state": {"method": "r²SCAN+rVV10", "program": "our DFT code", "energy_above_hull_meV_per_atom": 32, "magnetic_order": "none"}, "notes_on_the_results": {"notes": ["Within 1.5 eV of the Fermi level the density of states, per eV and atom and averaged over about 0.1 eV, is highest (0.95) at −1.45 eV. It stays above half of that from −2.88 to −0.68 eV. Within 1.5 eV of the Fermi level it is lowest (0.002) at +0.15 eV.", "The remaining notes are on the crystal's structure and ground state.", "The ground state's bands, in r²SCAN+rVV10, touch or overlap only slightly, and that functional can close a real gap."]}, "run_times": {"this_property": ["Our DFT code, r²SCAN+rVV10 single point with density of states (12 atoms, 180 k-points, 1,210-point k-mesh for the density of states): 75 s on 16 vCPUs (AMD EPYC)."]}}